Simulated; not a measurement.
{"formula": "HfTaCo2", "space_group": "Cmcm", "property": "magnetocrystalline anisotropy and orbital moments", "method": {"name": "r²SCAN with spin–orbit coupling, in the projected form, by second variation, summed by tetrahedra, without the spins' canting", "program": "dft", "known_error": "On 20 ferromagnetic metals in our tests, given their measured structures and orders, it had the measured easy direction for 16 and the anisotropy constant within a factor of two for 10, but another order can reverse its sign. r²SCAN has no unique form for spins that can tilt. On 60 random magnets with small cells, in the DFT code but with smearing, older PAW data and coarser k-meshes, the spin–orbit part in its multicollinear form, which we trust less, differed from the projected form's by a median of 21%, and had the other sign for 6."}, "notes": ["These values belong to the calculated collinear order, which may well not be the real one, and another order would have others.", "The anisotropy field is 2K/M, the magnetic hardness is √(K/μ₀M²), and the bound on the energy product is for a coercivity as large as that field.", "The anisotropy is for 0 K, and includes the dipolar energy. We haven't tested the orbital moments against measurements.", "The remaining notes are on the crystal's structure and ground state.", "r²SCAN puts the magnetic metals Cr, Fe and Co too low in energy beside many of their compounds, so one that has been made can seem unstable, most of all where that element is among its competing phases.", "r²SCAN can give a metal moments that are too large, or that the real one lacks, and can choose the wrong order."], "caution": "Some of these results are doubtful; see the notes after them.", "values": {"anisotropy_constant_MJ_per_m3": 0.14, "anisotropy_energy_meV_per_magnetic_atom": 0.026, "easy_axis": "a", "hard_axis": "b", "direction_is_clear_of_the_k_point_error": true, "anisotropy_field_T": 0.61, "magnetic_hardness_parameter": 0.74, "bound_on_the_energy_product_kJ_per_m3": 62, "spin_magnetisation_T": 0.56, "orbital_moments_μB": {"spins along a": {"Hf": -0.007, "Ta": -0.058, "Co": 0.078}, "spins along c": {"Hf": -0.006, "Ta": -0.058, "Co": 0.08}}}, "structure": {"cell": {"a": 6.244, "b": 8.828, "c": 4.394}, "sites": [["Hf", "4c", 0, 0.1281, 0.25], ["Ta", "4c", 0, 0.6193, 0.25], ["Co", "8g", 0.2473, 0.374, 0.25]], "relaxed_in": "r²SCAN", "starting_structure": "a calculated one from the Alexandria database"}, "ground_state": {"method": "r²SCAN", "program": "dft", "energy_above_hull_meV_per_atom": 30, "magnetic_order": "ferromagnetic"}, "notes_on_the_results": {"notes": ["Spin–orbit coupling is added to the collinear state by second variation. In r²SCAN the spin moments within atomic spheres are Hf −0.10, Ta 0.18, Co 1.55 μB.", "The easiest direction is a. Spins along c cost 0.0257 meV per magnetic atom more, and along b, the hardest, 0.0535. The barrier between the first two is K = 0.136 MJ/m³, to within about 0.055 from the k-points and how they are summed.", "In meV per magnetic atom, the energy along c less that along a is made of +0.0160 from spin–orbit coupling in second variation with smearing, +0.0105 from removing the smearing and −0.0008 from the dipolar fields between the atoms (without a sample's shape). Half the change in each element's spin–orbit energy is Hf −0.0558, Ta +0.0613, Co −0.0025. That splits what two elements cause together equally between them, and would add up to the first part if second order were exact. Here the shares add up to +0.0030, which is far from it, so they are at best a rough guide to which element causes the anisotropy.", "Orbital moments are means over a site's atoms, projected on orthogonalised (Löwdin) atomic orbitals, in second variation, and positive where parallel to the atom's spin.", "The elements' parts nearly cancel, so second variation may be far off a self-consistent result.", "The dipolar part is summed over the spin density of the run without spin–orbit coupling. It leaves out each atom's field on itself, taking an atom to be all the points that lie nearest to it. With touching spheres as the atoms, it would be −0.0009 meV per magnetic atom, in place of −0.0008.", "In its projected form, r²SCAN sees the spin density only along the direction that is being tested, so a tilt of the spins away from that direction has no exchange field. Symmetry lets the spins cant when they lie along some of these directions. The projected form leaves out the energy of that canting, which can exceed the whole anisotropy, and reverse its sign.", "The finest k-mesh has 11,907 points. The directions' energies are summed on it by tetrahedra, which have no smearing but converge more slowly with the k-mesh. The density, the spin and orbital moments and the elements' shares have a Gaussian smearing of 0.1 eV. The PAW data and the cutoff, of 561 eV, are the defaults of the DFT code.", "The remaining notes are on the crystal's structure and ground state.", "The crystal's relaxation moved far from the starting structure.", "The crystal's relaxation began in space group P2_1/m with 8 atoms in the primitive cell, and ended within 0.03 Å of the higher symmetry of space group Cmcm."]}, "run_times": {"this_property": ["r²SCAN single point (8 atoms, 441 k-points, spin-polarised): 32 s on 8 vCPUs (Intel Xeon).", "NumPy and SciPy, dipolar sum over the spin density: 2 s on 8 vCPUs (Intel Xeon).", "r²SCAN single point with force-theorem magnetic anisotropy, continued from the converged state, 2 runs (8 atoms, 441 k-points, spin-polarised): 3.7 min (3,528-point k-mesh for the non-self-consistent bands) and 8.7 min (11,907-point k-mesh for the non-self-consistent bands) on 8 vCPUs (Intel Xeon).", "Together these used 1.7 vCPU-hours."]}}